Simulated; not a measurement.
{"formula": "YbNiAl", "space_group": "P-62m", "property": "electric field gradients and quadrupole couplings", "method": {"name": "r²SCAN", "program": "our DFT code", "known_error": "In our tests on 74 crystals, 83 quadrupole couplings of various elements lay typically 10% from the measured ones, and within 25% four times in five, though small ones can be far off."}, "notes": ["The gradients are for atoms at rest. Vzz is the tensor's principal value of largest size. A coupling is the size of eQVzz/h, for the isotope's tabulated quadrupole moment Q (Stone, IAEA, INDC(NDS)-0833, 2021). A site's number counts its element's sites in the structure's order.", "Spin–orbit coupling is left out, which can move the gradients at and beside Yb. In our tests it moved some heavy elements' by next to nothing, and Bi's in Bi₂Se₃ by over half.", "The remaining notes are on the crystal's structure and ground state.", "r²SCAN binds trivalent Yb too weakly, by about 0.6 eV for each Yb atom beyond its usual error, and divalent YbCl₂ by 0.4, in our tests against measurement. It also puts Yb's filled 4f levels too high, which narrows the gap of a compound of divalent Yb or closes it."], "caution": "Some of these results are doubtful; see the notes after them.", "values": {"sites": {"Yb": {"Vzz_1e21_V_per_m2": null}, "Ni1": {"Vzz_1e21_V_per_m2": null}, "Ni2": {"Vzz_1e21_V_per_m2": 6.25, "asymmetry": 0.0, "isotope": "61Ni", "quadrupole_coupling_size_MHz": 24.5, "highest_NQR_line_MHz": 12.2}, "Al": {"Vzz_1e21_V_per_m2": 0.56, "asymmetry": 0.23, "Vzz_axis": "at right angles to c", "isotope": "27Al", "quadrupole_coupling_size_MHz": 1.97, "highest_NQR_line_MHz": 0.585}}}, "structure": {"cell": {"a": 6.842, "c": 3.886}, "sites": [["Yb", "3f", 0.4173, 0, 0], ["Ni", "1a", 0, 0, 0], ["Ni", "2d", "1/3", "2/3", 0.5], ["Al", "3g", 0.7629, 0, 0.5]], "relaxed_in": "r²SCAN", "starting_structure": "a calculated one from the Materials Project"}, "ground_state": {"method": "r²SCAN", "program": "our DFT code", "energy_above_hull_meV_per_atom": 33, "magnetic_order": "none"}, "notes_on_the_results": {"notes": ["In 10²¹ V/m², Vzz comes out as +6.77 (asymmetry 0.81) at Yb. That isn't given as a value, since the f shell may be partly filled, and this calculation can't be relied on for which of its orbitals are filled.", "In 10²¹ V/m², Vzz comes out as −0.06 (asymmetry 0.00) at Ni1. That isn't given as a value, since it changes much with the k-points.", "At Al, a coarser mesh of k-points changes the gradient by 7%.", "By Löwdin's projections, Al's p orbital along the axis of Vzz holds 0.74 electrons, and the two across it 0.75 each on average. These counts move charge from anions to cations, so they compare only between sites with like neighbours, and to about 0.03 electron. In our tests an imbalance of under 0.2 electron followed the gradient poorly.", "The gradient at Ni2 is less sure than the known error says. In our repeats of gradients over 0.3 × 10²¹ V/m² that passed our other checks, our DFT code's and VASP's sizes differed by over a quarter at 17 of 48 sites of Ni and 12 of 44 of Ir, against 4% of all others.", "At Ni2, a coarser mesh of k-points may change the gradient by up to a quarter, or by 0.04 × 10²¹ V/m² where it is small.", "Where the asymmetry is near 1, Vzz's sign and axis say little.", "The remaining notes are on the crystal's structure and ground state.", "Another structure of this formula, one built by analogy with a form of YbNiGa, in space group Pnma, lies 31 meV per atom below the crystal.", "Spin–orbit coupling takes the ground state's density of states at the Fermi level from 1.10 to 1.69 per eV per atom. So large a change may come from a sharp peak, and is then unreliable."]}, "run_times": {"this_property": ["Our DFT code, r²SCAN single point with electric field gradients (9 atoms, 3,024 k-points): 36 s on 16 vCPUs (AMD EPYC).", "Our DFT code, r²SCAN single point with electric field gradients (9 atoms, 1,600 k-points): 61 s on 4 vCPUs (AMD EPYC).", "Our DFT code, r²SCAN single point (9 atoms, 637 k-points): 63 s on 4 vCPUs (AMD EPYC).", "Together these used 18 vCPU-minutes."]}}